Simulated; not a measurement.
{"series": "Wet etching by acetic acid, with 3 further water molecules: Si–OSiH₃, with F or CH₃ on the centre", "what_changes": "the number of CH₃ groups on the centre", "about": "These values are gathered from the members' own records, and the series may have further members that aren't given here. A pair of members is compared in the methods that have both. The methods disagree on it if two put it in opposite orders, each by more than any stated margin, and it's otherwise too close to tell if one is within that margin. Signs are counted likewise. A percentage is null where the mean size is within the margin. Agreement between methods doesn't show that they're right.", "quantities": [{"quantity": "the free-energy barrier at 25 °C, in kJ/mol, as the largest rise from the separate reactants, their complex or an intermediate", "methods_and_checks": ["Each cluster is a free molecule, whose name gives the bond that breaks after a dash, or as atoms 1 and 2 of its SMILES, and one step's rate isn't a film's etch rate. The functionals' values are def2-TZVPD single points by PySCF 2.15.1, in SMD water unless another continuum is named, on B3LYP-D4's structures, which a learned potential proposed, and with B3LYP-D4's vibrations. Any CCSD(T) is Psi4 1.11's DLPNO, with MP2's correction to the basis limit and ωB97M-V's solvation. The separate reactants are the cluster alone, and the etchant with its waters, each at 1 mol/L but for water, which is pure. Every method's barrier is along the path whose top is the lowest found by ωB97M-V, though it may start from a minimum beside that path, and every method's highest free energy is on that same path, which needn't be the lowest by the other methods. These calculations missed their check against measurements. ωB97M-V's barriers are 13 kJ/mol (17%) off on average for molecules in water, and order 49 of 53 clearly different pairs rightly, but its differences are about as far off as the measured ones are large. Against films' etch rates it's 27 kJ/mol (30%) off for Si, Ge and their compounds, and 44 (54%) too low for metals' oxides. It orders only 24 of 35 clear pairs of films rightly, and wrongly makes nitride faster than silica in dilute HF, and Ge slower than Si in H₂O₂."], "members": [{"member": "SiF₃–OSiH₃", "note": "Associative. Its record lists a doubt.", "ωB97M-V": 50.1, "PBE0-D3(BJ)": 57.9, "r²SCAN-D4": 47.4, "LC-ωPBE-D3(BJ)": 53.9, "ωB97M-V in C-PCM": 57.0}, {"member": "Si(CH₃)₃–OSiH₃", "note": "Associative.", "ωB97M-V": 115.3, "PBE0-D3(BJ)": 118.9, "r²SCAN-D4": 113.3, "LC-ωPBE-D3(BJ)": 118.6, "ωB97M-V in C-PCM": 133.8}], "agreement": {"margin": 4.0, "all methods": {"on_each_member's_sign": {"agree": 2, "disagree": 0}, "on_each_pair's_order": {"agree": 1, "disagree": 0}}, "PBE0-D3(BJ) against ωB97M-V": {"on_each_member's_sign": {"agree": 2, "disagree": 0}, "on_each_pair's_order": {"agree": 1, "disagree": 0}, "mean_difference": 5.7, "mean_absolute_difference_as_percent_of_the_mean_size": 6.9, "mean_absolute_difference_in_changes_between_members_as_percent_of_their_mean_size": 6.4}, "r²SCAN-D4 against ωB97M-V": {"on_each_member's_sign": {"agree": 2, "disagree": 0}, "on_each_pair's_order": {"agree": 1, "disagree": 0}, "mean_difference": -2.35, "mean_absolute_difference_as_percent_of_the_mean_size": 2.8, "mean_absolute_difference_in_changes_between_members_as_percent_of_their_mean_size": 1.1}, "LC-ωPBE-D3(BJ) against ωB97M-V": {"on_each_member's_sign": {"agree": 2, "disagree": 0}, "on_each_pair's_order": {"agree": 1, "disagree": 0}, "mean_difference": 3.55, "mean_absolute_difference_as_percent_of_the_mean_size": 4.3, "mean_absolute_difference_in_changes_between_members_as_percent_of_their_mean_size": 0.8}, "ωB97M-V in C-PCM against ωB97M-V": {"on_each_member's_sign": {"agree": 2, "disagree": 0}, "on_each_pair's_order": {"agree": 1, "disagree": 0}, "mean_difference": 12.7, "mean_absolute_difference_as_percent_of_the_mean_size": 15.4, "mean_absolute_difference_in_changes_between_members_as_percent_of_their_mean_size": 17.8}}}, {"quantity": "the path's highest free energy above the separate reactants at 25 °C, in kJ/mol", "methods_and_checks": ["Each cluster is a free molecule, whose name gives the bond that breaks after a dash, or as atoms 1 and 2 of its SMILES, and one step's rate isn't a film's etch rate. The functionals' values are def2-TZVPD single points by PySCF 2.15.1, in SMD water unless another continuum is named, on B3LYP-D4's structures, which a learned potential proposed, and with B3LYP-D4's vibrations. Any CCSD(T) is Psi4 1.11's DLPNO, with MP2's correction to the basis limit and ωB97M-V's solvation. The separate reactants are the cluster alone, and the etchant with its waters, each at 1 mol/L but for water, which is pure. Every method's barrier is along the path whose top is the lowest found by ωB97M-V, though it may start from a minimum beside that path, and every method's highest free energy is on that same path, which needn't be the lowest by the other methods. These calculations missed their check against measurements. ωB97M-V's barriers are 13 kJ/mol (17%) off on average for molecules in water, and order 49 of 53 clearly different pairs rightly, but its differences are about as far off as the measured ones are large. Against films' etch rates it's 27 kJ/mol (30%) off for Si, Ge and their compounds, and 44 (54%) too low for metals' oxides. It orders only 24 of 35 clear pairs of films rightly, and wrongly makes nitride faster than silica in dilute HF, and Ge slower than Si in H₂O₂."], "members": [{"member": "SiF₃–OSiH₃", "ωB97M-V": 50.1, "PBE0-D3(BJ)": 57.9, "r²SCAN-D4": 47.4, "LC-ωPBE-D3(BJ)": 53.9, "ωB97M-V in C-PCM": 57.0}, {"member": "Si(CH₃)₃–OSiH₃", "ωB97M-V": 115.3, "PBE0-D3(BJ)": 118.9, "r²SCAN-D4": 113.3, "LC-ωPBE-D3(BJ)": 118.6, "ωB97M-V in C-PCM": 133.8}], "agreement": {"margin": 4.0, "all methods": {"on_each_member's_sign": {"agree": 2, "disagree": 0}, "on_each_pair's_order": {"agree": 1, "disagree": 0}}, "PBE0-D3(BJ) against ωB97M-V": {"on_each_member's_sign": {"agree": 2, "disagree": 0}, "on_each_pair's_order": {"agree": 1, "disagree": 0}, "mean_difference": 5.7, "mean_absolute_difference_as_percent_of_the_mean_size": 6.9, "mean_absolute_difference_in_changes_between_members_as_percent_of_their_mean_size": 6.4}, "r²SCAN-D4 against ωB97M-V": {"on_each_member's_sign": {"agree": 2, "disagree": 0}, "on_each_pair's_order": {"agree": 1, "disagree": 0}, "mean_difference": -2.35, "mean_absolute_difference_as_percent_of_the_mean_size": 2.8, "mean_absolute_difference_in_changes_between_members_as_percent_of_their_mean_size": 1.1}, "LC-ωPBE-D3(BJ) against ωB97M-V": {"on_each_member's_sign": {"agree": 2, "disagree": 0}, "on_each_pair's_order": {"agree": 1, "disagree": 0}, "mean_difference": 3.55, "mean_absolute_difference_as_percent_of_the_mean_size": 4.3, "mean_absolute_difference_in_changes_between_members_as_percent_of_their_mean_size": 0.8}, "ωB97M-V in C-PCM against ωB97M-V": {"on_each_member's_sign": {"agree": 2, "disagree": 0}, "on_each_pair's_order": {"agree": 1, "disagree": 0}, "mean_difference": 12.7, "mean_absolute_difference_as_percent_of_the_mean_size": 15.4, "mean_absolute_difference_in_changes_between_members_as_percent_of_their_mean_size": 17.8}}}, {"quantity": "the free energy of the whole reaction with the neutral reagent, between separate molecules with no explicit water at 25 °C, in kJ/mol", "methods_and_checks": ["Each cluster is a free molecule, whose name gives the bond that breaks after a dash, or as atoms 1 and 2 of its SMILES, and one step's rate isn't a film's etch rate. The functionals' values are def2-TZVPD single points by PySCF 2.15.1, in SMD water unless another continuum is named, on B3LYP-D4's structures, which a learned potential proposed, and with B3LYP-D4's vibrations. Any CCSD(T) is Psi4 1.11's DLPNO, with MP2's correction to the basis limit and ωB97M-V's solvation. The separate reactants are the cluster alone, and the etchant with its waters, each at 1 mol/L but for water, which is pure.", "Against eight measured equilibria, ωB97M-V's net reactions are 28 kJ/mol (109%) too favourable for the four in which HF replaces a borate's OH, and 6 (47%) off on average for the rest."], "members": [{"member": "SiF₃–OSiH₃", "ωB97M-V": 41.3, "PBE0-D3(BJ)": 43.6, "r²SCAN-D4": 40.7, "LC-ωPBE-D3(BJ)": 45.5, "CCSD(T)": 42.2, "ωB97M-V in C-PCM": 42.1}, {"member": "Si(CH₃)₃–OSiH₃", "ωB97M-V": 18.7, "PBE0-D3(BJ)": 20.6, "r²SCAN-D4": 20.1, "LC-ωPBE-D3(BJ)": 20.8, "CCSD(T)": 19.9, "ωB97M-V in C-PCM": 20.9}], "agreement": {"margin": 4.0, "all methods": {"on_each_member's_sign": {"agree": 2, "disagree": 0}, "on_each_pair's_order": {"agree": 1, "disagree": 0}}, "PBE0-D3(BJ) against ωB97M-V": {"on_each_member's_sign": {"agree": 2, "disagree": 0}, "on_each_pair's_order": {"agree": 1, "disagree": 0}, "mean_difference": 2.1, "mean_absolute_difference_as_percent_of_the_mean_size": 7.0, "mean_absolute_difference_in_changes_between_members_as_percent_of_their_mean_size": 1.8}, "r²SCAN-D4 against ωB97M-V": {"on_each_member's_sign": {"agree": 2, "disagree": 0}, "on_each_pair's_order": {"agree": 1, "disagree": 0}, "mean_difference": 0.4, "mean_absolute_difference_as_percent_of_the_mean_size": 3.3, "mean_absolute_difference_in_changes_between_members_as_percent_of_their_mean_size": 8.8}, "LC-ωPBE-D3(BJ) against ωB97M-V": {"on_each_member's_sign": {"agree": 2, "disagree": 0}, "on_each_pair's_order": {"agree": 1, "disagree": 0}, "mean_difference": 3.15, "mean_absolute_difference_as_percent_of_the_mean_size": 10.5, "mean_absolute_difference_in_changes_between_members_as_percent_of_their_mean_size": 9.3}, "CCSD(T) against ωB97M-V": {"on_each_member's_sign": {"agree": 2, "disagree": 0}, "on_each_pair's_order": {"agree": 1, "disagree": 0}, "mean_difference": 1.05, "mean_absolute_difference_as_percent_of_the_mean_size": 3.5, "mean_absolute_difference_in_changes_between_members_as_percent_of_their_mean_size": 1.3}, "ωB97M-V in C-PCM against ωB97M-V": {"on_each_member's_sign": {"agree": 2, "disagree": 0}, "on_each_pair's_order": {"agree": 1, "disagree": 0}, "mean_difference": 1.5, "mean_absolute_difference_as_percent_of_the_mean_size": 5.0, "mean_absolute_difference_in_changes_between_members_as_percent_of_their_mean_size": 6.2}}}]}